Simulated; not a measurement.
{"formula": "Cu2TiS4", "space_group": "Imma", "property": "surface energy and work function", "of": {"face": "(0 0 1)", "terminations": ["half a plane of Cu, with 2 S at 0.89 Å beneath it as cut", "half a plane of Cu, with 2 S at 1.44 Å beneath it as cut"]}, "method": {"name": "r²SCAN on a slab", "program": "dft", "known_error": "In our r²SCAN tests, work functions were 0.2 eV too low on average and up to 0.7 (37 faces of 16 crystals), and five elements' mean surface energies within 21% of measurement; compounds' are untested."}, "notes": ["The surface stress is rough: in our test on one face of a metal, it went from 0.8 to 1.9 N/m with the mesh and the thickness.", "The cut leaves half of one plane on each side, and a face that ends in a whole plane can have very different values.", "The cut breaks 8.7 Cu–S (2.26 to 2.90 Å) and 4.4 Ti–S (2.53 Å) bonds per nm², for the two new faces together.", "The slab's two sides differ, so its energy and stress are their means, and any pair of numbers is in the order of the terminations.", "The slab is bare and stoichiometric. A learned potential (PET-OMat) chose its cut and starting positions, from which r²SCAN relaxed it, with its middle held. A reconstruction may have been missed, and no other thickness was tried.", "The remaining notes are on the crystal's structure and ground state.", "r²SCAN puts Cu's and Ag's filled d levels too high, so such a compound's gap is typically 0.6 to 1.1 eV too narrow, and can close."], "caution": "Some of these results are doubtful; see the notes after them.", "structure": {"cell": {"a": 6.658, "b": 6.868, "c": 10.884}, "sites": [["Cu", "4a", 0, 0, 0], ["Cu", "4e", 0, 0.25, 0.6007], ["Ti", "4c", 0.25, 0.25, 0.25], ["S", "8h", 0, 0.0055, 0.2667], ["S", "8i", 0.2227, 0.25, 0.0186]], "relaxed_in": "r²SCAN", "starting_structure": "a calculated one from the Alexandria database", "slab": {"atoms": 56, "thickness_A": 10.9, "surface_cell": {"a": 6.87, "b": 13.32, "gamma": 90.0}}}, "values": {"mean_surface_energy_J_per_m2": 0.45, "work_function_eV": [6.0, 5.88], "mean_tensile_surface_stress_averaged_over_directions_N_per_m": 0.0, "outer_atoms_move_out_from_slab_middle_A": [{"Cu": -1.79}, {"Cu": -2.25}]}, "ground_state": {"method": "r²SCAN", "program": "dft", "energy_above_hull_meV_per_atom": 46, "magnetic_order": "none"}, "notes_on_the_results": {"notes": ["Relaxing forms new Cu–S bonds of 2.49 Å in place of severed ones.", "It moves Cu atoms by up to 2.2 Å, so the values are of a face that has rearranged, and may no longer end as it was cut.", "Another cut of this face gives 0.41 J/m², as the mean of its two sides."]}, "run_times": {"this_property": ["The learned potential PET-OMat, first guess at the structure, which DFT may not use (14 atoms): 18 s on 4 vCPUs (AMD EPYC).", "The learned potential PET-OMat, screening and relaxations of candidate slabs, 3 runs (at most 112 atoms): from 2.1 min (1 face) to 14 min (12 faces) on 16 vCPUs (AMD EPYC), summing to 18 min.", "r²SCAN relaxation in a fixed cell (28 atoms, 36 k-points, cell with vacuum, 5 steps): 2.1 min on 4 vCPUs (Intel Xeon 6975P-C).", "r²SCAN relaxation in a fixed cell, 4 runs (56 atoms, cell with vacuum): from 83 s (18 k-points, 6 steps) to 2.9 min (20 k-points, 6 steps) on 16 vCPUs, summing to 8.5 min.", "r²SCAN single point, 3 runs: from 2.3 min (14 atoms, 864 k-points) to 7.2 min (28 atoms, 72 k-points, cell with vacuum) on 4 vCPUs, summing to 16 min.", "r²SCAN single point (28 atoms, 480 k-points): 6 s on one H100 GPU.", "r²SCAN single point, 6 runs: from 1.8 min (56 atoms, 45 k-points, cell with vacuum) to 5.0 min (28 atoms, 480 k-points) on 16 vCPUs (Intel Xeon), summing to 17 min.", "Together these used 13 vCPU-hours and 6 s of an H100.", "These runs were for 5 cuts of its faces together."]}}